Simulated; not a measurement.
{"formula": "YPdPtAl", "space_group": "P-3m1", "property": "electric field gradients and quadrupole couplings", "method": {"name": "r²SCAN", "program": "our DFT code", "known_error": "These runs use's own PAW data, which differ from the ground state's."}, "notes": ["The gradients are for atoms at rest. Vzz is the tensor's principal value of largest size. A coupling is the size of eQVzz/h, for the isotope's tabulated quadrupole moment Q (Stone, IAEA, INDC(NDS)-0833, 2021). A site's number counts its element's sites in the structure's order.", "Spin–orbit coupling is left out, which can move the gradients at and beside Pt. In our tests it moved some heavy elements' by next to nothing, and Bi's in Bi₂Se₃ by over half.", "At Y, Pd, Al1 and Al2, a coarser mesh of k-points may change the gradient by up to a quarter, or by 0.04 × 10²¹ V/m² where it is small.", "We haven't compared a gradient at Pt with measurement, so the known error doesn't cover it."], "values": {"sites": {"Y": {"Vzz_1e21_V_per_m2": -5.32, "asymmetry": 0.0}, "Pd": {"Vzz_1e21_V_per_m2": -1.75, "asymmetry": 0.0, "isotope": "105Pd", "quadrupole_coupling_size_MHz": 27.9, "highest_NQR_line_MHz": 8.36}, "Pt": {"Vzz_1e21_V_per_m2": -3.53, "asymmetry": 0.0, "Vzz_axis": "along c"}, "Al1": {"Vzz_1e21_V_per_m2": 2.92, "asymmetry": 0.0, "isotope": "27Al", "quadrupole_coupling_size_MHz": 10.4, "highest_NQR_line_MHz": 3.11}, "Al2": {"Vzz_1e21_V_per_m2": 3.6, "asymmetry": 0.0, "isotope": "27Al", "quadrupole_coupling_size_MHz": 12.8, "highest_NQR_line_MHz": 3.83}}}, "structure": {"cell": {"a": 4.326, "c": 9.221}, "sites": [["Y", "2d", "1/3", "2/3", 0.2471], ["Pd", "2d", "1/3", "2/3", 0.5769], ["Pt", "2d", "1/3", "2/3", 0.9177], ["Al", "1a", 0, 0, 0], ["Al", "1b", 0, 0, 0.5]], "relaxed_in": "r²SCAN", "starting_structure": "a calculated one from the Open Quantum Materials Database"}, "ground_state": {"method": "r²SCAN", "program": "our DFT code", "energy_above_hull_meV_per_atom": 26, "magnetic_order": "none"}, "notes_on_the_results": {"notes": ["By Löwdin's projections in our DFT code, Pt's d orbitals hold 9.06 electrons, and dxy + dx²−y² − (dxz + dyz)/2 − dz² is −0.08, with z along the axis of Vzz. These counts move charge from anions to cations, so they compare only between sites with like neighbours, and to about 0.03 electron. A positive imbalance makes Vzz more positive, but uneven p orbitals, which aren't counted, often outweigh it.", "The gradient at Pd and Pt is what is left of large parts that cancel. In our repeats of gradients over 0.3 × 10²¹ V/m² that passed our other checks, our DFT code's and VASP's sizes differed by over a quarter at 3 of 36 sites of Pd."]}, "run_times": {"this_property": ["Our DFT code, r²SCAN single point with electric field gradients (8 atoms, 3,087 k-points): 55 s on 4 vCPUs (Intel Xeon).", "Our DFT code, r²SCAN single point with electric field gradients on a coarser k-mesh as a check (8 atoms, 1,575 k-points): 66 s on 4 vCPUs (Intel Xeon).", "Our DFT code, r²SCAN single point (8 atoms, 882 k-points): 19 s on 4 vCPUs (AMD EPYC).", "Together these used 9.3 vCPU-minutes."]}}